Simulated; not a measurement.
{"formula": "Sc3TiNi4", "space_group": "P4/mmm", "property": "plasma frequency and Fermi velocity", "method": {"name": "r²SCAN", "program": "The DFT code and BoltzTraP2 26.3.1", "known_error": "In our tests on 28 metals, its plasma frequencies missed the measured ones by 13% in the median and were mostly too high, most of all in the magnets Fe and FeSn, at 1.7 and 2.6 times the measured."}, "notes": ["BoltzTraP2 interpolated the bands from 2673 irreducible k-points. The sums over the Fermi surface are at 300 K, without spin–orbit coupling. The plasma frequency is Drude's, unscreened. All electrons are taken to have one mean free path λ, which isn't calculated. Correlations that make electrons heavier are left out."], "values": {"plasma_frequency_eV": 4.74, "rms_fermi_velocity_1e5_m_per_s": 4.5, "resistivity_times_mean_free_path_1e-16_ohm_m2": 10.3, "lowest_plasma_frequency_eV": 2.88, "highest_plasma_frequency_eV": 5.43, "resistivity_times_mean_free_path_along_best_axis_1e-16_ohm_m2": 8.06, "resistivity_times_mean_free_path_along_worst_axis_1e-16_ohm_m2": 23.4}, "structure": {"cell": {"a": 3.103, "c": 12.503}, "sites": [["Sc", "1a", 0, 0, 0], ["Sc", "2g", 0, 0, 0.2542], ["Ti", "1b", 0, 0, 0.5], ["Ni", "2h", 0.5, 0.5, 0.129], ["Ni", "2h", 0.5, 0.5, 0.3944]], "relaxed_in": "r²SCAN", "starting_structure": "a calculated one from the Alexandria database"}, "ground_state": {"method": "r²SCAN", "program": "dft", "energy_above_hull_meV_per_atom": 23, "magnetic_order": "none"}, "notes_on_the_results": {"notes": ["The plasma frequency is 5.43 eV in the ab plane and 2.88 along c, with a root mean square of 4.74. On their own k-mesh, these sums have 0.64 states per eV and atom at the Fermi level.", "The resistivity times λ is 8.06 × 10⁻¹⁶ Ω m² in the ab plane and 23.4 along c, with a harmonic mean of 10.3."]}, "run_times": {"this_property": ["r²SCAN single point with band energies, 7 runs (8 atoms, 392 k-points): from 17 s to 41 s (both of those: bands at 320 k-points) on 4 vCPUs, summing to 3.4 min.", "r²SCAN single point with band energies, 3 runs (8 atoms, 392 k-points): from 13 s (bands at 891 k-points) to 39 s (bands at 1,088 k-points) on 16 vCPUs, summing to 71 s.", "r²SCAN single point with band energies (8 atoms, 392 k-points, bands at 891 k-points): 4 s on one H100 GPU.", "BoltzTraP2, band interpolation and Boltzmann transport, 5 runs (8 atoms, 8 bands): from 7 s (84 irreducible k-points) to 72 s (2,673 irreducible k-points) on 4 vCPUs (AMD EPYC), summing to 1.9 min.", "Together these used 40 vCPU-minutes and 4 s of an H100."]}}